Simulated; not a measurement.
{"formula": "K4H2S", "space_group": "I4_1/amd", "property": "orbital make-up of the electronic states", "method": {"name": "r²SCAN+rVV10, with Löwdin's projections of the states", "program": "our DFT code", "known_error": "In our tests on 61 crystals, our DFT code and VASP agreed within 0.05 eV on a centre and 1 point on a share nine times in ten, but another choice of orbitals often changes a share by 10 to 60% of itself, and typically moves a centre by 0.1 eV, or by 0.3 for an early metal's d and 0.7 for a metal's p."}, "notes": ["Our DFT code projects the states on free atoms' orbitals, made orthogonal by Löwdin's method, and our own script averages over energy, so counts and shares are approximate.", "A shell's centre is the mean energy of the middle 80% of its filled states, over all its element's atoms, and its marks are the means around their 10% and 90% points. Its count includes its share of the bonds, so a formally empty shell has one too.", "Energies are from the valence-band top, and states are counted down to −12 eV, or −17 for K 3p and S 3p. A shell may have gaps between its marks, so its centre is a mean and needn't be a level. Weight in a distant band can pull a mark far out, and the centre too.", "The shares of the highest filled and the lowest empty state are means over any states that are degenerate with them. Those within 0.3 eV can differ, since a flatter band nearby can outweigh that state.", "The remaining notes are on the crystal's structure and ground state.", "The gap in r²SCAN+rVV10 is typically 20 to 30% too narrow, by our tests."], "caution": "Some of these results are doubtful; see the notes after them.", "values": {"filled_shells": {"K 3p": {"electrons_per_atom": 6.0, "centre_eV": -13.14, "lower_mark_eV": -13.4, "upper_mark_eV": -12.9}, "H 1s": {"electrons_per_atom": 1.6, "centre_eV": -0.64, "lower_mark_eV": -1.2, "upper_mark_eV": -0.1}, "S 3p": {"electrons_per_atom": 5.4, "centre_eV": -0.14, "lower_mark_eV": -0.5, "upper_mark_eV": 0.0}}, "shares_within_0.3_eV_of_the_valence_band_top_percent": {"S 3p": 81, "H 1s": 12, "the rest": 6}, "shares_within_0.3_eV_of_the_conduction_band_bottom_percent": {"H 1s": 6, "S 3p": 3, "the rest": 91}, "shares_of_the_highest_filled_state_percent": {"S 3p": 76, "H 1s": 19, "the rest": 5}, "shares_of_the_lowest_empty_state_percent": {"H 1s": 5, "the rest": 95}}, "structure": {"origin_choice": 2, "cell": {"a": 9.27, "c": 8.939}, "sites": [["K", "16h", 0, 0.0719, 0.6948], ["H", "8c", 0, 0, 0], ["S", "4b", 0, 0.25, 0.375]], "relaxed_in": "r²SCAN+rVV10", "starting_structure": "a calculated one from the Alexandria database"}, "ground_state": {"method": "r²SCAN+rVV10", "program": "our DFT code", "energy_above_hull_meV_per_atom": 39, "magnetic_order": "none"}, "notes_on_the_results": {"notes": ["The highest energy at which K 3p holds most of the states is −12.85 eV, and the next band begins 2.95 eV above that.", "The rest of the states lies in shells that aren't named, such as most elements' outer s, or in no orbital, as between the atoms. At the conduction-band bottom it is so large that the named shells are a poor description. Most metals' empty p shells aren't projected on, so their neighbours' counts and shares take in part of that weight."]}, "run_times": {"this_property": ["Our DFT code, r²SCAN+rVV10 single point with density of states (14 atoms, 4×4×4 k-mesh, 9×9×9 k-mesh for the density of states): 32 s on 16 vCPUs (Intel Xeon)."]}}